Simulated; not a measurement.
{"formula": "Mg3ZnGa12", "space_group": "P4/mmm", "property": "plasma frequency and Fermi velocity", "method": {"name": "r²SCAN", "program": "The DFT code and BoltzTraP2 26.3.1", "known_error": "In our tests on 28 metals, its plasma frequencies missed the measured ones by 13% in the median and were mostly too high, most of all in the magnets Fe and FeSn, at 1.7 and 2.6 times the measured."}, "notes": ["BoltzTraP2 interpolated the bands from 3168 irreducible k-points. The sums over the Fermi surface are at 300 K, without spin–orbit coupling. The plasma frequency is Drude's, unscreened. All electrons are taken to have one mean free path λ, which isn't calculated. Correlations that make electrons heavier are left out."], "structure": {"cell": {"a": 4.134, "c": 16.483}, "sites": [["Mg", "1a", 0, 0, 0], ["Mg", "2g", 0, 0, 0.2523], ["Zn", "1b", 0, 0, 0.5], ["Ga", "1c", 0.5, 0.5, 0], ["Ga", "1d", 0.5, 0.5, 0.5], ["Ga", "2h", 0.5, 0.5, 0.2504], ["Ga", "4i", 0, 0.5, 0.1262], ["Ga", "4i", 0, 0.5, 0.3799]], "relaxed_in": "r²SCAN", "starting_structure": "a calculated one from the Alexandria database"}, "values": {"plasma_frequency_eV": 8.5, "rms_fermi_velocity_1e5_m_per_s": 12.6, "resistivity_times_mean_free_path_1e-16_ohm_m2": 9.19, "lowest_plasma_frequency_eV": 7.55, "highest_plasma_frequency_eV": 8.94, "resistivity_times_mean_free_path_along_best_axis_1e-16_ohm_m2": 8.41, "resistivity_times_mean_free_path_along_worst_axis_1e-16_ohm_m2": 11.3}, "ground_state": {"method": "r²SCAN", "program": "dft", "energy_above_hull_meV_per_atom": 93, "magnetic_order": "none"}, "notes_on_the_results": {"notes": ["The plasma frequency is 8.94 eV in the ab plane and 7.55 along c, with a root mean square of 8.50. On their own k-mesh, these sums have 0.31 states per eV and atom at the Fermi level.", "The resistivity times λ is 8.41 × 10⁻¹⁶ Ω m² in the ab plane and 11.3 along c, with a harmonic mean of 9.19."]}, "run_times": {"this_property": ["r²SCAN single point with band energies, 13 runs (16 atoms, 196 k-points): from 10 s (bands at 40 k-points) to 75 s (bands at 320 k-points) on 16 vCPUs, summing to 8.6 min.", "BoltzTraP2, band interpolation and Boltzmann transport, 5 runs (16 atoms): from 16 s (14 bands, 40 irreducible k-points) to 36 s (14 bands, 1,224 irreducible k-points) on 4 vCPUs (AMD EPYC), summing to 2.0 min.", "BoltzTraP2, band interpolation and Boltzmann transport (16 atoms, 14 bands, 3,168 irreducible k-points): 70 s on 32 vCPUs (AMD EPYC).", "Together these used 3.0 vCPU-hours."]}}